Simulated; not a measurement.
{"formula": "InCr5Se8", "space_group": "C2/m", "property": "band gap", "method": {"name": "HSE06, without phonons or spin–orbit coupling", "program": "dft", "known_error": "In our tests on 44 magnetic insulators of 3d metals, HSE06 missed the measured gap, mostly an edge of absorption, by 0.7 eV on average, and was usually too wide."}, "notes": ["The least direct gap is taken within one spin.", "HSE06's band edges were sought on its k-mesh, at points where the ground state's bands lie at or near their edges, and where its own levels pointed to a narrower gap. So a place that symmetry doesn't fix is usually taken from those bands, and is only rough.", "HSE06 can open a false gap in a magnetic chalcogenide, pnictide or intermetallic compound of V, Cr, Fe, Co or Ni that is really a metal, or make a real gap far too wide: in one of our tests three times the measured one.", "HSE06 with spin–orbit coupling isn't set up here for magnets.", "Spin–orbit coupling, which is left out, may change this gap.", "Coordinates of k are in the reciprocal axes of the conventional cell.", "The remaining notes are on the crystal's structure and ground state.", "r²SCAN can choose the wrong magnetic order, or give one to a crystal that really has none."], "caution": "The crystal's structure or ground state is in some doubt; see the notes after the results.", "values": {"band_gap_eV": 0.86, "gap_type": "indirect", "valence_top_at": "zone-boundary point k = (0, 0, 0.5)", "conduction_bottom_at": "near k = (0.94, 0.46, −0.47)", "least_direct_gap_eV": 1.03, "least_direct_gap_at": "near k = (0, 0.16, 0)", "band_gap_with_spin_orbit_eV": null}, "structure": {"cell": {"a": 18.967, "b": 3.658, "c": 9.061, "beta": 105.39}, "sites": [["In", "2a", 0, 0, 0], ["Cr", "2d", 0, 0.5, 0.5], ["Cr", "4i", 0.1575, 0, 0.4731], ["Cr", "4i", 0.2044, 0, 0.8342], ["Se", "4i", 0.0762, 0, 0.6513], ["Se", "4i", 0.2622, 0, 0.3446], ["Se", "4i", 0.33, 0, 0.0104], ["Se", "4i", 0.4172, 0, 0.6797]], "relaxed_in": "r²SCAN", "starting_structure": "a calculated one from the Materials Project"}, "ground_state": {"method": "r²SCAN", "program": "dft", "energy_above_hull_meV_per_atom": 16, "band_gap_eV": 0.38, "magnetic_order": "ferromagnetic"}, "notes_on_the_results": {"notes": ["Both edges belong to the majority spin.", "The remaining notes are on the crystal's structure and ground state.", "The gap depends on the magnetic order: on the k-points of the final runs in r²SCAN, an order with opposed spins at +3.7 meV per Cr has a gap about 0.4 eV wider than the given order's."]}, "run_times": {"this_property": ["HSE06 single point with band energies, 2 runs (14 atoms, 36 k-points, bands at 10 k-points, spin-polarised): 78 to 88 s each on 16 vCPUs (AMD EPYC).", "PBEsol+U single point, 6 runs (14 atoms, 10 k-points, spin-polarised): 9 to 18 s each on 4 vCPUs (AMD EPYC), summing to 90 s.", "PBEsol+U search for the lowest filling of the orbitals (14 atoms, 10 k-points, spin-polarised, light settings): 26 s on 4 vCPUs (AMD EPYC).", "Together these used 52 vCPU-minutes."]}}